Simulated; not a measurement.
{"formula": "Ca2RhPt3As4", "space_group": "P-4m2", "property": "electric field gradients and quadrupole couplings", "method": {"name": "r²SCAN", "program": "dft", "known_error": "In our tests on 74 crystals, 83 quadrupole couplings of various elements lay typically 10% from the measured ones, and within 25% four times in five, though small ones can be far off."}, "notes": ["The gradients are for atoms at rest. Vzz is the tensor's principal value of largest size. A coupling is the size of eQVzz/h, for the isotope's tabulated quadrupole moment Q (Stone, IAEA, INDC(NDS)-0833, 2021). A site's number counts its element's sites in the structure's order.", "Spin–orbit coupling is left out, which can move the gradients at and beside Pt. In our tests it moved some heavy elements' by next to nothing, and Bi's in Bi₂Se₃ by over half."], "caution": "Some of these results are doubtful; see the notes after them.", "values": {"sites": {"Ca": {"Vzz_1e21_V_per_m2": 0.41, "asymmetry": 0.06, "isotope": "43Ca", "quadrupole_coupling_size_MHz": 0.401, "highest_NQR_line_MHz": 0.086}, "Rh": {"Vzz_1e21_V_per_m2": -0.57, "asymmetry": 0.0}, "Pt1": {"Vzz_1e21_V_per_m2": null}, "Pt2": {"Vzz_1e21_V_per_m2": null}, "As1": {"Vzz_1e21_V_per_m2": -7.44, "asymmetry": 0.0, "Vzz_axis": "along c", "isotope": "75As", "quadrupole_coupling_size_MHz": 55.9, "highest_NQR_line_MHz": 28.0}, "As2": {"Vzz_1e21_V_per_m2": -6.96, "asymmetry": 0.0, "Vzz_axis": "along c", "isotope": "75As", "quadrupole_coupling_size_MHz": 52.3, "highest_NQR_line_MHz": 26.2}, "As3": {"Vzz_1e21_V_per_m2": 2.74, "asymmetry": 0.56, "Vzz_axis": "at right angles to c", "isotope": "75As", "quadrupole_coupling_size_MHz": 20.6, "highest_NQR_line_MHz": 10.8}}}, "structure": {"cell": {"a": 4.346, "c": 10.015}, "sites": [["Ca", "2g", 0, 0.5, 0.2506], ["Rh", "1a", 0, 0, 0], ["Pt", "1b", 0.5, 0.5, 0], ["Pt", "2g", 0, 0.5, 0.6278], ["As", "1c", 0.5, 0.5, 0.5], ["As", "1d", 0, 0, 0.5], ["As", "2g", 0, 0.5, 0.8706]], "relaxed_in": "r²SCAN", "starting_structure": "a calculated one from the Alexandria database"}, "ground_state": {"method": "r²SCAN", "program": "dft", "energy_above_hull_meV_per_atom": 125, "magnetic_order": "none"}, "notes_on_the_results": {"notes": ["In 10²¹ V/m², Vzz comes out as −1.4 (asymmetry 0.00) at Pt1 and −2.53 (asymmetry 0.13) at Pt2. That isn't given as a value, since it's what is left of large parts that cancel, on which our codes have disagreed.", "By Löwdin's projections, As1's p orbital along the axis of Vzz holds 1.30 electrons, and the two across it 1.12 each on average; As2's p orbital along the axis of Vzz holds 1.30 electrons, and the two across it 1.13 each on average; As3's p orbital along the axis of Vzz holds 1.24 electrons, and the two across it 1.22 each on average. These counts move charge from anions to cations, so they compare only between sites with like neighbours, and to about 0.03 electron. In our tests an imbalance of under 0.2 electron followed the gradient poorly.", "At Ca and Rh, a coarser mesh of k-points may change the gradient by up to a quarter, or by 0.04 × 10²¹ V/m² where it is small."]}, "run_times": {"this_property": ["r²SCAN single point with electric field gradients (10 atoms, 2,048 k-points): 19 s on 16 vCPUs (AMD EPYC).", "r²SCAN single point with electric field gradients (10 atoms, 968 k-points): 32 s on 4 vCPUs (AMD EPYC).", "r²SCAN single point (10 atoms, 486 k-points): 26 s on 4 vCPUs (AMD EPYC).", "Together these used 8.9 vCPU-minutes."]}}